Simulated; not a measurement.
{"formula": "K3NpCl7", "space_group": "Cm", "property": "orbital make-up of the electronic states", "method": {"name": "r²SCAN+U (U = 1 eV on Np), with Löwdin's projections of the states", "program": "dft", "known_error": "We haven't tested it with a U on an f shell, and without a U another choice of orbitals often changes a share by 10 to 60% of itself, and typically moves a centre by 0.1 eV, or by 0.3 for an early metal's d and 0.7 for a metal's p."}, "notes": ["The DFT code projects the states on free atoms' orbitals, made orthogonal by Löwdin's method, and our own script averages over energy, so counts and shares are approximate.", "A shell's centre is the mean energy of the middle 80% of its filled states, over all its element's atoms, and its marks are the means around their 10% and 90% points. Its count includes its share of the bonds, so a formally empty shell has one too.", "Energies are from the valence-band top, and states are counted down to −12 eV, or −17 for K 3p, Np 6d and Cl 3p. A shell may have gaps between its marks, so its centre is a mean and needn't be a level. Weight in a distant band can pull a mark far out, and the centre too.", "The U lowers the filled states of the shell that it acts on and raises the empty ones, so these figures depend on its size.", "In reality the 5f states of Np are much changed by spin–orbit coupling and by correlation, which are left out, so their figures are only a rough guide.", "The shares of the highest filled and the lowest empty state are means over any states that are degenerate with them. Those within 0.3 eV can differ, since a flatter band nearby can outweigh that state.", "The rest of the states lies in shells that aren't named, such as most elements' outer s, or in no orbital, as between the atoms. Most metals' empty p shells aren't projected on, so their neighbours' counts and shares take in part of that weight.", "The d shell of Np is wide enough to take in part of the neighbours' states, so its weight in the filled states can be too high.", "The remaining notes are on the crystal's structure and ground state.", "The ground state's moments on neptunium are the spins alone, without the orbital moments that spin–orbit coupling brings. The real moments on neptunium, and their order, may be quite different, or they may vanish.", "r²SCAN+U can choose the wrong magnetic order, or give one to a crystal that really has none."], "caution": "The crystal's structure or ground state is in some doubt; see the notes after the results.", "values": {"filled_shells": {"K 3p": {"electrons_per_atom": 6.0, "centre_eV": -11.49, "lower_mark_eV": -11.7, "upper_mark_eV": -11.4}, "Np 6d": {"electrons_per_atom": 2.1, "centre_eV": null, "lower_mark_eV": null, "upper_mark_eV": -1.9}, "Np 5f": {"electrons_per_atom": 3.7, "centre_eV": -0.96, "lower_mark_eV": -1.8, "upper_mark_eV": -0.2}, "Cl 3p": {"electrons_per_atom": 5.5, "centre_eV": -1.34, "lower_mark_eV": -2.4, "upper_mark_eV": -0.3}}, "shares_within_0.3_eV_of_the_valence_band_top_percent": {"Cl 3p": 80, "Np 5f": 19, "the rest": 1}, "shares_within_0.3_eV_of_the_conduction_band_bottom_percent": {"Np 5f": 87, "Cl 3p": 11, "Np 6d": 1, "the rest": 1}, "shares_of_the_highest_filled_state_percent": {"Cl 3p": 99, "the rest": 1}, "shares_of_the_lowest_empty_state_percent": {"Np 5f": 89, "Cl 3p": 10, "the rest": 1}, "other_spins_edge_below_the_valence_band_top_eV": 0.01, "other_spins_edge_above_the_conduction_band_bottom_eV": 0.86, "top_and_bottom_have_opposite_spins": false}, "structure": {"cell": {"a": 10.506, "b": 9.816, "c": 8.304, "beta": 123.74}, "sites": [["K", "2a", 0, 0, 0], ["K", "4b", 0.0083, 0.2688, 0.5226], ["Np", "2a", 0.4515, 0, 0.9815], ["Cl", "2a", 0.127, 0, 0.7433], ["Cl", "2a", 0.3516, 0, 0.2217], ["Cl", "2a", 0.6461, 0, 0.8682], ["Cl", "4b", 0.1355, 0.3135, 0.2407], ["Cl", "4b", 0.362, 0.227, 0.7617]], "relaxed_in": "r²SCAN+U (U = 1 eV on Np)", "starting_structure": "a calculated one from the Alexandria database"}, "ground_state": {"method": "r²SCAN+U", "program": "dft", "energy_above_hull_meV_per_atom": 29, "magnetic_order": "ferromagnetic", "kind_of_order_is_decided_in_this_method": false}, "notes_on_the_results": {"notes": ["Part of Np 6d lies far down, among the s bands, which pull its lower mark down to −13.6 eV, and can pull its centre too, which comes out at −4.35 eV, so neither is given as a value.", "The highest energy at which K 3p holds most of the states is −11.25 eV, and the next band begins 8.25 eV above that.", "The remaining notes are on the crystal's structure and ground state.", "The magnetic order is undecided, since the lowest states are too close to rank with confidence. The spins lie 7.2 Å or more apart and hardly couple, so they would be paramagnetic at all but the lowest temperatures.", "The electrons with a U may settle in several states, and this is the lowest that a search found in this cell."]}, "run_times": {"this_property": ["r²SCAN+U single point with density of states (11 atoms, 4×4×4 k-mesh, 648-point k-mesh for the density of states, spin-polarised): 3.2 min on 16 vCPUs (Intel Xeon)."]}}